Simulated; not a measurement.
{"film": "amorphous In–Ga–Zn oxide (In:Ga:Zn = 1:2:1)", "defect": "an oxygen vacancy", "method": "Plane-wave PAW DFT in VASP 6.6.1, with the potentials In_d, Ga_d_GW, Zn, O and H, at 450 eV, in a periodic amorphous cell of about 72 metal atoms, made self-consistent at the one k-point (¼, ¼, ¼). Each run begins with a rough one in PBEsol, which in a charged cell gives a BRMIX warning, as it starts from neutral atoms. Every run is a single point at a structure that r²SCAN relaxed in our DFT code, in a cell that a learned potential had quenched. A defect's structure is a minimum from a search about one site. It needn't be the lowest there, nor its charge the stable one. The cell has one defect for about 100 O, and a uniform background cancels any charge. Its O are matched to the perfect film's by the least movement, which also names any vacant site, and a distance from the defect is from the nearest of that site and its H. r²SCAN and LAK are meta-GGAs, and HSE06 is a screened hybrid. A quadrupole coupling, as NMR sees it, is C_Q = eQV_zz/h, where V_zz is the largest principal value in size of the electric field gradient at the nucleus, with the atoms at rest and no spin. η is that tensor's asymmetry, from 0 to 1, and near 1 the sign of C_Q means little. Q is 2.85783 for ²H, −25.58 for ¹⁷O, 772 for ¹¹⁵In, 107 for ⁷¹Ga and 122 for ⁶⁷Zn, in mb (Pyykkö, Mol. Phys. 116, 1328, 2018), the last good to 8%. The cores are frozen, so their polarisation is left out. The atoms described are any H, any hydroxyl's O, the nearest metal to any H on metal and, where electrons are trapped, the nearby metal or pair of metals whose spheres gain most s electrons in r²SCAN. Beside an H, those must also match the metals that hold the electrons in our DFT code. If that leaves no O or no metal, the most changed one is added, which is that within 4 Å whose 1s level the defect moves most, up or down. In, Ga and Zn count as bonded to O within 2.65, 2.35 and 2.5 Å, and to H within 2.45, 2.2 and 2.25, and H to O within 1.3.", "film's_making": "The film is modelled by 8 cubic, periodic and stoichiometric cells of 171 atoms, with no surface and no hydrogen of their own. A learned potential cooled each from a melt, at 10 K/ps from 1,900 to 700 K, at no pressure. r²SCAN relaxed the cells to zero pressure, though a cube keeps a shear stress of about 1 GPa, and aged them: it put a vacancy (neutral, and +2) or a proton at each O, or a hydride beside each metal atom, relaxed, undid that and relaxed again, and kept any form that was over 0.04 eV lower with no O–O or metal–metal bond. A wider search can still find lower ones. A sputtered or ALD film isn't made so, and its structure may differ.", "known_errors": "Against PySCF's r²SCAN with all electrons in 11 small molecules, the gradients at In, Ga and Zn were on average 10 to 12% too small with the usual potentials, and 2 to 4% with semicore ones, which free the next s and p shells. With either they were about 4% too small at O, and 3% too large at H. In four cells of amorphous InGaZnO₄, semicore potentials raised In's by 10%, Ga's by 9% and Zn's by 4%. No value here is corrected for that. In five defects' cells with the usual potentials, a cutoff of 600 eV or four k-points moved an element's in r²SCAN by under 1% on average. No larger cell was tried, and no second code has repeated a film.", "lab_check": "Against seven measured couplings of Zn, Ga and O in crystalline oxides and hydroxides, r²SCAN's median miss was 20%, which misses our bar of 15%, LAK's 20% and HSE06's 18%. r²SCAN's were 20 to 26% too small at three Ga, 43% at the one Zn, and up to 17% too large at three O. With semicore potentials, which we tried afterwards, its median miss was 18%. We found none at In or H, or in a film.", "series": "Quadrupole couplings: oxygen vacancies in amorphous In–Ga–Zn oxide (In:Ga:Zn = 1:2:1)", "cell": {"name": "cell 7, site 97", "atoms_with_no_defect": "In18 Ga36 Zn18 O99", "side_Å": 12.81, "film's_density_g/cm³": 5.66}, "charge": "0", "metals_about_the_vacant_site_in_the_perfect_film": "InGa2", "atoms_within_4_Å_of_the_defect_or_described_below,_by_their_numbers_in_this_cell,_xyz_in_Å": "the vacant site: 0.00 0.00 0.00; Ga 26: 0.42 0.23 -1.45; Ga 47: -0.11 1.22 1.01; In 5: -0.13 -2.32 -0.07; O 76: 0.70 -1.60 -1.88; O 112: -2.33 -1.25 -0.07; O 160: 2.06 -1.71 0.56; O 104: -1.85 1.15 1.78; O 144: 1.06 0.99 2.46; O 94: -0.36 -1.94 2.07; Zn 62: 1.44 -0.93 2.33; Zn 65: -2.00 -0.83 1.92; O 103: 0.31 2.87 0.23; O 117: 2.51 0.60 -1.41; O 150: -2.39 1.64 -0.78; O 95: -1.49 -0.32 -2.62; O 91: 0.11 1.78 -2.57; Ga 48: -2.81 -0.01 -1.38; Zn 61: 2.04 2.49 -0.54; In 10: -1.00 3.15 -1.37; In 13: 3.63 -1.14 -0.88; Ga 21: -3.40 1.89 0.82", "nuclei": [{"nucleus": "¹⁷O of atom 95", "is": "the most changed O within 4 Å", "neighbours_(and_how_many_O_each_metal_has)": "Ga at 1.83 Å (4 O), Ga at 1.85 Å (5 O), Zn at 1.97 Å (4 O), Ga at 2.31 Å (4 O)", "from_the_defect_Å": 3.03, "in_the_perfect_film": "Ga at 1.85 Å (4 O), Ga at 1.87 Å (5 O), Zn at 2.00 Å (4 O), Ga at 2.14 Å (5 O)", "moved_from_there_Å": 0.03, "in_the_perfect_film_in_r²SCAN": {"C_Q_MHz": -2.32, "η": 0.59}, "C_Q_MHz": {"r²SCAN": -2.75, "LAK": -2.63, "HSE06": -2.89}, "η": {"r²SCAN": 0.37, "LAK": 0.39, "HSE06": 0.37}}, {"nucleus": "⁷¹Ga of atom 26", "is": "a metal with a share of the trapped electrons", "neighbours": "O at 1.90, 1.93, 2.12 and 2.31 Å; nearest metal Ga at 2.70 Å", "from_the_defect_Å": 1.53, "in_the_perfect_film": "O at 1.85, 1.87, 1.88, 2.08 and 2.14 Å; nearest metal In at 2.99 Å", "moved_from_there_Å": 0.34, "s_electrons_gained_in_r²SCAN": 0.1, "in_the_perfect_film_in_r²SCAN": {"C_Q_MHz": -22.8, "η": 0.82}, "C_Q_MHz": {"r²SCAN": 24.5, "LAK": 25.8, "HSE06": 25.5}, "η": {"r²SCAN": 0.44, "LAK": 0.31, "HSE06": 0.39}}, {"nucleus": "⁷¹Ga of atom 47", "is": "a metal with a share of the trapped electrons", "neighbours": "O at 1.87, 1.88 and 1.91 Å; nearest metal Ga at 2.70 Å", "from_the_defect_Å": 1.58, "in_the_perfect_film": "O at 1.84, 1.84, 1.86 and 1.87 Å; nearest metal Zn at 2.93 Å", "moved_from_there_Å": 0.3, "s_electrons_gained_in_r²SCAN": 0.06, "in_the_perfect_film_in_r²SCAN": {"C_Q_MHz": 11.3, "η": 0.46}, "C_Q_MHz": {"r²SCAN": -8.2, "LAK": -7.9, "HSE06": -8.2}, "η": {"r²SCAN": 0.9, "LAK": 0.77, "HSE06": 0.89}}], "other_atoms_within_4_Å": {"columns": "the atom (and its neighbours), its distance from the defect in Å, C_Q in MHz in the perfect film in r²SCAN, the same here in r²SCAN, LAK and HSE06, and η here in r²SCAN", "rows": ["In 5 (6 O, was 7 O) 2.33 150 -139 -138 -146 0.89", "O 76 (In2Ga) 2.56 5.96 6.77 6.47 6.93 0.34", "O 112 (In2GaZn) 2.65 3.64 -3.01 -2.91 -3.07 0.72", "O 160 (In2GaZn) 2.73 2.84 2.50 2.40 2.58 0.58", "O 104 (Ga2Zn, was Ga3Zn) 2.82 3.18 3.84 3.70 3.90 0.65", "O 144 (InGaZn) 2.85 4.63 4.55 4.24 4.75 0.95", "O 94 (In2Zn2) 2.86 -2.50 -2.09 -1.99 -2.16 0.93", "Zn 62 (4 O) 2.89 14.9 16.8 17.2 17.4 0.20", "Zn 65 (4 O) 2.90 10.1 14.1 14.5 14.4 0.33", "O 103 (InGaZn) 2.90 3.85 3.29 3.10 3.40 0.15", "O 117 (InGa2Zn) 2.94 2.32 3.25 2.99 3.44 0.54", "O 150 (InGa2) 3.00 5.88 5.51 5.22 5.69 0.54", "O 91 (InGaZn) 3.12 3.92 3.72 -3.52 3.84 0.94", "Ga 48 (4 O) 3.13 8.7 -8.0 -8.0 -8.3 0.72", "Zn 61 (4 O) 3.27 21.7 24.3 24.6 24.6 0.62", "In 10 (5 O) 3.58 262 278 274 292 0.79", "In 13 (6 O) 3.90 124 125 123 131 0.71", "Ga 21 (5 O) 3.97 -9.5 10.6 10.5 10.7 0.41"]}, "run_times": ["r²SCAN ground state, with core levels and field gradients, in VASP, 2 runs (170 to 171 atoms): 625 to 662 s each on 16 vCPUs (AMD EPYC, Intel Xeon).", "LAK ground state, with core levels and field gradients, in VASP (170 atoms): 740 s on 16 vCPUs (Intel Xeon).", "HSE06 ground state, with core levels and field gradients, in VASP (170 atoms): 3,013 s on 16 vCPUs (AMD EPYC)."]}